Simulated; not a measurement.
{"material": "HfO2 with La on 3.12% of the cation sites and P on 3.12% of the cation sites, stress-free", "series": ["HfO2 with 1 La on cation sites and 1 X on cation sites, in a cell of 32 formula units, stress-free: the element X changes", "Fluorite oxides with 1 La on cation sites and 1 P on cation sites, in a cell of 32 formula units, stress-free: the host changes", "HfO2 with 1 X on cation sites and 1 P on cation sites, in a cell of 32 formula units, stress-free: the element X changes", "HfO2 with n La on cation sites and n P on cation sites, in a cell of 32 formula units, stress-free: the number n changes"], "method": "Plane-wave PAW DFT in our DFT code, with static nuclei, in a neutral periodic cell of 32 formula units, Hf30LaPO64. Structures were searched with the learned potential PET-MAD, which also proposed the steps, and relaxed on r²SCAN+rVV10's forces at the k-point (¼, ¼, ¼). Values in r²SCAN, PBEsol and LDA are each relaxed again in that functional, on its own lattice, and HSE06's are single points on the r²SCAN+rVV10 structures. Energies, gaps and charges are taken on four k-points that include Γ, after a search for lower electronic states, which also tries spin in the main method, and in the others if the gap is narrow. A gap is between the last filled and the first empty level there, a defect's included. The smooth cutoff is centred at 570 eV, or 510 eV in HSE06. The cell's edges are free and its angles held, but for the monoclinic phase's own. The polar phase's long axis is a, its polar and spacer layers alternate along b, and its polar axis is c. Space groups are those of the pure oxides. Each phase was tested for a plateau by relaxing its atoms further, towards 0.001 eV/Å, and then its cell if they moved, and any fall of over 0.5 meV per formula unit was kept. The cations are in one fixed quasi-random arrangement. Coordinations are Hoppe's effective ones, with their weighted bond lengths. The search for the tetragonal phase leans against forms in which Hf and Zr lose their eighth bond, and of two searches for a sevenfold phase, one that keeps it whole is preferred to one that half collapses. Two cells' levels are lined up by the mean electrostatic potential at their O atoms. There is no vibrational, surface or interface energy.", "known_errors": ["The checks against measurements give mean differences, for r²SCAN+rVV10 unless another method is named. Our marks were set beforehand. A value's is in brackets, and changes between compositions or stresses have to be within 50% of their size, with 80% going the right way.", "The polar phase's lattice constants, against measured ones of HfO2 with Ce, Y or Zr and of ZrO2: 0.6% off on 16 values (mark 1%). This met our marks.", "The HSE06 gap, against a film of Hf0.5Zr0.5O2: 6% too high on 1 value (mark 10%). This met our marks.", "The tetragonal phase's energy over the monoclinic's at 0 K, against the heats of that change in hot HfO2 and ZrO2: 28% too high on 2 values (mark 30%); the change is 98% off. This missed our marks.", "Whether the dopants with which one lab found a high remanent polarisation (Y, La, Sr, Ba, Nd, Sm and Er) favour polar over monoclinic HfO2, at 6.25%, more than those with a low one (Al, Ga, In, Mg, Co and Ni): 42 of 42 pairs go the right way. This met our marks. The order within either group wasn't tested.", "Which way HfO2's phases move with more Y, Sr, Ba, Mg or Ce, against experiment: 5 of 6 go the right way. This met our marks. The wrong one is Mg's.", "Other dopants weren't checked, nor the effects of vacancies or strain.", "VASP's r²SCAN+rVV10 differs by 6% on 23 energies (of 36 meV per formula unit on average).", "In undoped crystals, on 33 energies (of 47 meV per formula unit on average), the differences from the RPA are 6% for r²SCAN+rVV10, 33% for r²SCAN, 13% for PBEsol, 35% for LDA and 50% for HSE06.", "A doped cell's stress-free phases are searched twice, the second time harder. So a lower form may remain.", "Another quasi-random arrangement of the dopants changed 84 energies between phases by 24% on average, and 28 meV per formula unit at most."], "doubts": ["Some of these results are doubtful; see the notes after them."], "energy_over_the_polar_phase_meV_per_formula_unit": {"monoclinic (P2₁/c)": {"r²SCAN+rVV10": -27.5, "r²SCAN": -47.6, "PBEsol": -45.3, "LDA": -30.4, "HSE06": -60.4, "methods_agree_on_the_sign": "yes"}, "antipolar orthorhombic (Pbca)": {"r²SCAN+rVV10": 4.1, "r²SCAN": 6.5, "PBEsol": 4.4, "LDA": 4.2, "HSE06": 8.2, "methods_agree_on_the_sign": "yes"}, "tetragonal (P4₂/nmc)": {"r²SCAN+rVV10": -12.7, "r²SCAN": -10.8, "PBEsol": -13.3, "LDA": -20.4, "HSE06": -15.0, "methods_agree_on_the_sign": "yes"}, "non-polar orthorhombic (Pbcn)": {"r²SCAN+rVV10": 61.4, "r²SCAN": 20.3, "PBEsol": 57.9, "HSE06": 3.8, "methods_agree_on_the_sign": "yes among these, but there is no value in LDA"}}, "lowest_of_these": {"r²SCAN+rVV10": "monoclinic", "r²SCAN": "monoclinic", "PBEsol": "monoclinic", "LDA": "monoclinic", "HSE06": "monoclinic"}, "r²SCAN+rVV10_over_the_polar_phase_in_two_other_quasi_random_arrangements_searched_once_meV_per_formula_unit": [{"monoclinic": -26.6, "antipolar": 20.1, "tetragonal": -3.3}, {"monoclinic": -47.3, "antipolar": -6.8, "tetragonal": -15.4, "Pbcn": 62.3}], "changes": {"from": "HfO2, stress-free", "the monoclinic (P2₁/c) phase's energy over the polar phase's, in meV per formula unit": {"r²SCAN+rVV10": 16.7, "r²SCAN": 14.1, "PBEsol": 15.5, "LDA": 19.2, "HSE06": 8.9, "methods_agree_on_the_sign": "yes"}, "the antipolar orthorhombic (Pbca) phase's energy over the polar phase's, in meV per formula unit": {"r²SCAN+rVV10": 23.9, "r²SCAN": 22.5, "PBEsol": 21.1, "LDA": 22.8, "HSE06": 21.6, "methods_agree_on_the_sign": "yes"}, "the tetragonal (P4₂/nmc) phase's energy over the polar phase's, in meV per formula unit": {"r²SCAN+rVV10": -94.0, "r²SCAN": -93.5, "PBEsol": -88.6, "LDA": -88.7, "HSE06": -92.2, "methods_agree_on_the_sign": "yes"}, "the non-polar orthorhombic (Pbcn) phase's energy over the polar phase's, in meV per formula unit": {"r²SCAN+rVV10": -4.5, "r²SCAN": -0.1, "PBEsol": -4.7, "HSE06": 7.9, "methods_agree_on_the_sign": "no among these, but there is no value in LDA"}, "the polar phase's gap, in eV": {"r²SCAN+rVV10": -0.32, "r²SCAN": -0.29, "PBEsol": -0.29, "LDA": -0.33, "HSE06": -0.32, "methods_agree_on_the_sign": "yes"}, "the polar phase's last filled and first empty levels, in eV": {"HSE06": [0.2, -0.13]}}, "phases": {"polar orthorhombic (Pca2₁)": {"search": "PET-MAD relaxed 51 starts, of which 51 kept this phase, and r²SCAN+rVV10 refined 2.", "r²SCAN+rVV10": {"a_b_c_A": [5.252, 5.034, 5.082], "volume_per_cation_site_A3": 33.59, "by_element": {"La": {"coordination": 6.8, "bond_A": 2.376, "bader_charge_e": 2.15}, "Hf": {"coordination": 6.6, "bond_A": 2.126, "bader_charge_e": 2.73}, "P": {"coordination": 4.0, "bond_A": 1.569, "bader_charge_e": 3.83}, "O": {"coordination": 3.2, "bond_A": 2.091, "bader_charge_e": -1.37}}, "mean_anion_shifts_from_fluorite_A": {"tetragonal_along_a": 0.355, "polar_along_c": 0.256, "antipolar_along_c": 0.298}, "rms_shift_from_the_pure_phase_A": 0.2}, "r²SCAN": {"a_b_c_A": [5.271, 5.046, 5.097]}, "PBEsol": {"a_b_c_A": [5.248, 5.033, 5.08]}, "LDA": {"a_b_c_A": [5.199, 4.991, 5.035]}, "gap_eV": {"r²SCAN+rVV10": 4.66, "r²SCAN": 4.69, "PBEsol": 4.09, "LDA": 4.04, "HSE06": 5.82}}, "monoclinic (P2₁/c)": {"search": "PET-MAD relaxed 75 starts, of which 75 kept this phase, and r²SCAN+rVV10 refined 4.", "r²SCAN+rVV10": {"a_b_c_A": [5.36, 5.127, 5.15], "angles_deg": [90.0, 90.0, 98.7], "volume_per_cation_site_A3": 34.97, "by_element": {"La": {"coordination": 6.7, "bond_A": 2.352, "bader_charge_e": 2.14}, "Hf": {"coordination": 6.5, "bond_A": 2.119, "bader_charge_e": 2.72}, "P": {"coordination": 4.0, "bond_A": 1.555, "bader_charge_e": 3.86}, "O": {"coordination": 3.2, "bond_A": 2.087, "bader_charge_e": -1.37}}}, "r²SCAN": {"a_b_c_A": [5.374, 5.142, 5.168], "angles_deg": [90.0, 90.0, 98.8]}, "PBEsol": {"a_b_c_A": [5.345, 5.127, 5.172], "angles_deg": [90.0, 90.0, 99.2]}, "LDA": {"a_b_c_A": [5.275, 5.077, 5.146], "angles_deg": [90.0, 90.0, 99.2]}, "gap_eV": {"r²SCAN+rVV10": 4.75, "r²SCAN": 4.77, "PBEsol": 4.1, "LDA": 3.99, "HSE06": 5.9}, "last_filled_and_first_empty_levels'_shifts_from_the_polar_phase_eV": {"HSE06": [-0.08, 0.0]}}, "antipolar orthorhombic (Pbca)": {"search": "PET-MAD relaxed 51 starts, of which 51 kept this phase, and r²SCAN+rVV10 refined 2.", "r²SCAN+rVV10": {"a_b_c_A": [5.248, 5.009, 5.087], "volume_per_cation_site_A3": 33.43, "by_element": {"La": {"coordination": 6.8, "bond_A": 2.364, "bader_charge_e": 2.15}, "Hf": {"coordination": 6.7, "bond_A": 2.13, "bader_charge_e": 2.73}, "P": {"coordination": 3.9, "bond_A": 1.561, "bader_charge_e": 3.83}, "O": {"coordination": 3.2, "bond_A": 2.095, "bader_charge_e": -1.37}}}, "r²SCAN": {"a_b_c_A": [5.26, 5.025, 5.103]}, "PBEsol": {"a_b_c_A": [5.246, 5.01, 5.085]}, "LDA": {"a_b_c_A": [5.201, 4.966, 5.039]}, "gap_eV": {"r²SCAN+rVV10": 4.45, "r²SCAN": 4.47, "PBEsol": 3.89, "LDA": 3.83, "HSE06": 5.61}, "last_filled_and_first_empty_levels'_shifts_from_the_polar_phase_eV": {"HSE06": [0.08, -0.13]}}, "tetragonal (P4₂/nmc)": {"search": "PET-MAD relaxed 67 starts, of which 67 kept this phase, and r²SCAN+rVV10 refined 8.", "r²SCAN+rVV10": {"a_b_c_A": [5.194, 5.075, 5.069], "volume_per_cation_site_A3": 33.4, "by_element": {"La": {"coordination": 7.8, "bond_A": 2.411, "bader_charge_e": 2.15}, "Hf": {"coordination": 6.5, "bond_A": 2.128, "bader_charge_e": 2.74}, "P": {"coordination": 4.0, "bond_A": 1.559, "bader_charge_e": 3.87}, "O": {"coordination": 3.1, "bond_A": 2.098, "bader_charge_e": -1.38}}, "rms_shift_from_the_pure_phase_A": 0.26, "share_of_Hf_and_Zr_with_eight_bonds_of_those_that_vacancies_allow": 0.63}, "r²SCAN": {"a_b_c_A": [5.221, 5.088, 5.083]}, "PBEsol": {"a_b_c_A": [5.186, 5.074, 5.068]}, "LDA": {"a_b_c_A": [5.122, 5.034, 5.024]}, "gap_eV": {"r²SCAN+rVV10": 5.11, "r²SCAN": 5.13, "PBEsol": 4.51, "LDA": 4.46, "HSE06": 6.27}, "last_filled_and_first_empty_levels'_shifts_from_the_polar_phase_eV": {"HSE06": [-0.27, 0.19]}}, "non-polar orthorhombic (Pbcn)": {"search": "PET-MAD relaxed 75 starts, of which 74 kept this phase, and r²SCAN+rVV10 refined 6.", "r²SCAN+rVV10": {"a_b_c_A": [5.671, 4.955, 5.187], "volume_per_cation_site_A3": 36.44, "by_element": {"La": {"coordination": 6.5, "bond_A": 2.391, "bader_charge_e": 2.18}, "Hf": {"coordination": 5.6, "bond_A": 2.076, "bader_charge_e": 2.73}, "P": {"coordination": 3.9, "bond_A": 1.552, "bader_charge_e": 3.87}, "O": {"coordination": 2.7, "bond_A": 2.043, "bader_charge_e": -1.37}}}, "r²SCAN": {"a_b_c_A": [5.749, 4.938, 5.228]}, "PBEsol": {"a_b_c_A": [5.702, 4.944, 5.198]}, "gap_eV": {"r²SCAN+rVV10": 5.0, "r²SCAN": 4.94, "PBEsol": 4.38, "HSE06": 6.14}, "last_filled_and_first_empty_levels'_shifts_from_the_polar_phase_eV": {"HSE06": [-0.17, 0.14]}}}, "r²SCAN+rVV10_structure_of_the_polar_phase": {"cell_A": [[10.504, 0.0, 0.0], [0.0, 10.068, 0.0], [0.0, 0.0, 10.164]], "fractional_positions": {"La": "0.0095 0.9986 0.0074", "Hf": "0.0187 0.0098 0.4971; 0.9828 0.2452 0.2565; 0.9869 0.2440 0.7533; 0.0204 0.5257 0.0002; 0.0096 0.5168 0.5012; 0.9819 0.7462 0.2521; 0.9831 0.7422 0.7421; 0.2354 0.0171 0.2543; 0.2362 0.0039 0.7473; 0.2627 0.2440 0.9932; 0.2711 0.2310 0.5080; 0.2331 0.5082 0.7467; 0.2679 0.7404 0.9958; 0.2573 0.7399 0.4907; 0.5136 0.0112 0.9969; 0.5157 0.0013 0.4950; 0.4915 0.2448 0.2533; 0.4843 0.2393 0.7520; 0.5171 0.5129 0.9935; 0.5236 0.4985 0.5055; 0.4822 0.7465 0.2369; 0.4812 0.7413 0.7407; 0.7344 0.0143 0.2446; 0.7340 0.0108 0.7503; 0.7696 0.2512 0.0021; 0.7696 0.2412 0.5038; 0.7309 0.5150 0.2476; 0.7365 0.5096 0.7498; 0.7652 0.7407 0.9931; 0.7609 0.7482 0.5005", "P": "0.2333 0.4603 0.2885", "O": "0.1383 0.1688 0.1359; 0.1215 0.1553 0.3816; 0.1352 0.1431 0.6270; 0.1285 0.1575 0.8702; 0.1018 0.4508 0.2129; 0.1910 0.4096 0.4292; 0.0682 0.4094 0.6740; 0.1861 0.4201 0.9372; 0.1113 0.6894 0.1068; 0.0974 0.6602 0.3889; 0.1358 0.6417 0.6236; 0.1171 0.6433 0.8656; 0.0650 0.9286 0.2260; 0.1921 0.9212 0.4426; 0.0662 0.9102 0.6773; 0.1943 0.9043 0.9149; 0.3847 0.1252 0.1248; 0.3721 0.1040 0.3766; 0.3869 0.1028 0.6246; 0.3673 0.1070 0.8737; 0.3152 0.3600 0.2104; 0.4359 0.3364 0.4363; 0.3176 0.3382 0.6814; 0.4313 0.3437 0.9304; 0.3983 0.6264 0.1017; 0.3150 0.5843 0.3278; 0.3811 0.6030 0.6015; 0.3693 0.6060 0.8586; 0.3175 0.8558 0.1684; 0.4274 0.8289 0.4191; 0.3182 0.8372 0.6694; 0.4379 0.8451 0.9158; 0.6340 0.1501 0.1245; 0.6183 0.1436 0.3747; 0.6345 0.1429 0.6231; 0.6127 0.1460 0.8749; 0.5680 0.4102 0.1733; 0.6863 0.4056 0.4261; 0.5696 0.4080 0.6824; 0.6852 0.4138 0.9274; 0.6374 0.6493 0.1237; 0.5957 0.6349 0.3698; 0.6343 0.6409 0.6222; 0.6187 0.6483 0.8699; 0.5680 0.9132 0.1737; 0.6766 0.9062 0.4165; 0.5693 0.9064 0.6688; 0.6833 0.9150 0.9278; 0.8736 0.1245 0.1359; 0.8698 0.1117 0.3754; 0.8875 0.1073 0.6249; 0.8561 0.1231 0.8690; 0.8325 0.3584 0.1789; 0.9361 0.3462 0.4293; 0.8198 0.3437 0.6778; 0.9422 0.3450 0.9376; 0.8802 0.6094 0.1245; 0.8545 0.6143 0.3739; 0.8817 0.6076 0.6218; 0.8700 0.5961 0.8727; 0.8254 0.8549 0.1625; 0.9239 0.8473 0.4353; 0.8130 0.8424 0.6743; 0.9206 0.8270 0.9074"}}, "notes_on_the_results": {"doubts": ["The cell that is listed as tetragonal is so only on average. It has distorted with the cell's own period, and only 63% of the Hf and Zr that could have eight bonds keep them. An undistorted tetragonal phase would lie higher.", "In LDA, the Pbcn phase relaxed to a structure nearer to the polar phase. It ended 0.20 Å rms from the pure polar phase, with 1 atom over 0.7 Å from its sites, and 11% of the way to another variant of it."]}, "run_times": ["one phase's search with PET-MAD, and its r²SCAN+rVV10 relaxations in our DFT code, 20 runs (96 atoms): 152 to 833 s each on 8 vCPUs (AMD EPYC, AMD EPYC 9755, Intel Xeon, Intel Xeon 6975P-C).", "tighter r²SCAN+rVV10 relaxations of the phases in our DFT code, 14 runs (96 atoms): 71 to 129 s each on 8 vCPUs (AMD EPYC 9755).", "r²SCAN+rVV10 single points in our DFT code, with a search for lower electronic states and Bader charges (96 atoms): 2,260 s on 8 vCPUs (AMD EPYC 9755).", "the phases, bands and saddle relaxed again in r²SCAN, in our DFT code, with steps from PET-MAD (96 atoms): 9,495 s on 8 vCPUs (AMD EPYC 9755).", "tighter r²SCAN relaxations of the phases in our DFT code (96 atoms): 496 s on 8 vCPUs (AMD EPYC 9755).", "r²SCAN single points in our DFT code, with a search for lower electronic states (96 atoms): 1,104 s on 8 vCPUs (AMD EPYC 9755).", "the phases, bands and saddle relaxed again in PBEsol, in our DFT code, with steps from PET-MAD (96 atoms): 5,652 s on 8 vCPUs (AMD EPYC 9755).", "tighter PBEsol relaxations of the phases in our DFT code (96 atoms): 381 s on 8 vCPUs (AMD EPYC 9755).", "PBEsol single points in our DFT code, with a search for lower electronic states (96 atoms): 351 s on 8 vCPUs (AMD EPYC 9755).", "the phases, bands and saddle relaxed again in LDA, in our DFT code, with steps from PET-MAD (96 atoms): 8,168 s on 8 vCPUs (AMD EPYC 9755).", "tighter LDA relaxations of the phases in our DFT code (96 atoms): 276 s on 8 vCPUs (AMD EPYC 9755).", "LDA single points in our DFT code, with a search for lower electronic states (96 atoms): 242 s on 8 vCPUs (AMD EPYC 9755).", "HSE06 single points in our DFT code, with a search for lower electronic states, 2 runs (96 atoms): 91 to 103 s each on one H100.", "r²SCAN+rVV10 single points in our DFT code, with a search for lower electronic states, 3 runs (96 atoms): 243 to 481 s each on 8 vCPUs (AMD EPYC 9755)."]}